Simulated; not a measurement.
{"formula": "AgMg(SO4)2", "space_group": "C2/m", "property": "band gap", "method": {"name": "HSE06, without phonons or spin–orbit coupling", "program": "dft", "known_error": "We have no test on such magnets, and in our tests on 44 magnetic insulators of 3d metals HSE06 missed the measured gap by 0.7 eV on average."}, "notes": ["Whether the gap is direct is judged in the zone of the magnetic cell, which is twice as large as the crystal's primitive cell and folds its bands.", "The remaining notes are on the crystal's structure and ground state.", "r²SCAN can choose the wrong magnetic order, or give one to a crystal that really has none."], "values": {"band_gap_eV": 1.54, "gap_type": "indirect", "least_direct_gap_eV": 1.74, "sizes_of_the_largest_moments_within_atomic_spheres_μB": {"Ag": 0.55}}, "structure": {"cell": {"a": 8.131, "b": 5.292, "c": 6.859, "beta": 93.72}, "sites": [["Ag", "2a", 0, 0, 0], ["Mg", "2c", 0, 0, 0.5], ["S", "4i", 0.3451, 0, 0.2661], ["O", "4i", 0.2334, 0, 0.4231], ["O", "4i", 0.2567, 0, 0.0695], ["O", "8j", 0.0484, 0.2713, 0.72]], "relaxed_in": "r²SCAN", "starting_structure": "a calculated one, made by putting other elements into a structure from the Materials Project or the Crystallography Open Database and relaxing it with the learned potential PET-OMat"}, "ground_state": {"method": "r²SCAN", "program": "dft", "energy_above_hull_meV_per_atom": 11, "band_gap_eV": 0.32, "magnetic_order": "antiferromagnetic"}, "notes_on_the_results": {"notes": ["The remaining notes are on the crystal's structure and ground state.", "The crystal lies 11 meV per atom above another structure of this formula, one built by analogy with a form of CuMgS₂O₈, in space group P2_1/c."]}, "run_times": {"this_property": ["HSE06 single point with band energies (24 atoms, 30 k-points, bands at 7 k-points, spin-polarised): 42 s on 16 vCPUs (AMD EPYC)."]}}